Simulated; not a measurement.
{"material": "amorphous Ga₀.₉Sn₀.₁O₁.₅₅ on GaN", "family": "amorphous insulators on GaN and silicon carbide", "design": {"channel": "GaN", "host": "Ga", "guest": "Sn", "share": 0.1, "nitrogen": 0}, "what": "one cell of amorphous Ga₀.₉Sn₀.₁O₁.₅₅", "formula": "Ga44Sn5O76", "method": "Quenched from the melt with the learned potential PET-MAD, which also gave the vibrations, and relaxed with its cell in r²SCAN (our DFT code). The gap with vibrations is from one snapshot, so its difference from the gap at rest is noisy. A gap is at Γ. It passes over one filled level for every 20 anions, and up to as many empty ones that are spread over fewer than ten atoms. The optical permittivity is from r²SCAN in VASP.", "check_against_measurements": {"summary": "Barriers for holes were compared with 18 photoemission values from three groups, mostly of simple oxides on GaN. A change of insulator within one group's values was 0.63 eV off, against 1.03 eV for predicting no change, but among the metal oxides alone it was hardly better than predicting no change. Barriers for electrons failed the same check (1.6 eV off, no better than no change), and oxynitrides, the interface's own dipole and the other properties are unchecked.", "properties": {"barrier for holes": {"bar": "missed, with an error in a change of 0.63 eV, where 0.5 was allowed and predicting no change gives 1.03", "least_change_taken_as_resolved": "0.65 eV"}}, "failed": {"barrier for electrons": "an error in a change of 1.63 eV, against a bar of 0.50 and 1.60 for predicting no change"}}, "known_limit": "Against 12 measured cases on GaN and SiC, ten of this method's conduction edges were within about 0.8 eV, as often high as low. MgO's was about 3 eV too low, and that of an oxide of Al and Ti 1.5 eV too high. So a change in the barrier for electrons between insulators was no better than predicting none.", "caveats": ["By our own rule, a cell is partly crystallised if its cations' strongest Bragg peak is over half a perfect crystal's. Glassy ones have 0.15 to 0.4 of it, and some lie between.", "The hybrid's gaps of these glasses can miss those of real films by about 2 eV either way. Silica's is 9.9 eV against a measured 8.9 (Afanas'ev and Stesmans, 2000), and MgO's barriers on GaN are 2.3 eV for holes and 0.1 for electrons, against a measured 1.2 and 2.8 (Supardan and colleagues, 2019)."], "quench_ps": 15.0, "partly_crystallised": false, "density_g_cm3": 5.264, "optical_permittivity_zz": 3.565, "gap_ev": {"r2scan": 2.499, "hse06": 3.62, "dielectric_dependent_pbe0": 4.659, "dielectric_dependent_pbe0_with_vibrations": 4.318}, "cations": {"Ga": {"anions_around": 4.591, "median_bond_angstrom": 1.89}, "Sn": {"anions_around": 5.6, "median_bond_angstrom": 2.057}}, "largest_force_left_ev_angstrom": 0.036, "structure_from_learned_potential": {"lattice_angstrom": [[11.595, 0.0, 0.0], [0.0, 11.595, 0.0], [0.0, 0.0, 11.595]], "sites_fractional": [["O", 0.8019, 0.4557, 0.3231], ["O", 0.4174, 0.7466, 0.7591], ["O", 0.7216, 0.8299, 0.6833], ["O", 0.2544, 0.9538, 0.2698], ["O", 0.0803, 0.5616, 0.7623], ["O", 0.7015, 0.478, 0.1302], ["O", 0.2728, 0.7488, 0.5308], ["Ga", 0.435, 0.7023, 0.1531], ["O", 0.9861, 0.3804, 0.5762], ["O", 0.8518, 0.5139, 0.7106], ["O", 0.7087, 0.629, 0.548], ["O", 0.3643, 0.488, 0.8421], ["O", 0.4846, 0.555, 0.2282], ["O", 0.2488, 0.4078, 0.1866], ["Ga", 0.1239, 0.5003, 0.2446], ["O", 0.9023, 0.737, 0.7593], ["Ga", 0.7669, 0.6615, 0.6987], ["Ga", 0.5891, 0.8883, 0.0234], ["Sn", 0.8309, 0.0478, 0.0014], ["Ga", 0.8805, 0.8649, 0.6614], ["O", 0.6321, 0.5872, 0.7523], ["Ga", 0.3918, 0.0393, 0.2773], ["Ga", 0.0717, 0.7253, 0.8069], ["Ga", 0.6504, 0.7533, 0.4659], ["Ga", 0.9385, 0.5376, 0.847], ["Sn", 0.3434, 0.8671, 0.8725], ["Ga", 0.6055, 0.5046, 0.5813], ["O", 0.6635, 0.2562, 0.2306], ["O", 0.0116, 0.6632, 0.9484], ["Ga", 0.8575, 0.5094, 0.1761], ["Ga", 0.3677, 0.6801, 0.4229], ["Ga", 0.9754, 0.899, 0.1537], ["O", 0.0008, 0.0219, 0.3593], ["O", 0.3506, 0.2934, 0.5815], ["Ga", 0.4136, 0.2236, 0.4538], ["Sn", 0.1671, 0.0647, 0.3988], ["Ga", 0.6399, 0.3317, 0.0785], ["O", 0.513, 0.9418, 0.6195], ["O", 0.3401, 0.7376, 0.2779], ["O", 0.1587, 0.9533, 0.5249], ["Ga", 0.7786, 0.2881, 0.3473], ["O", 0.3411, 0.618, 0.0573], ["Ga", 0.1921, 0.788, 0.2436], ["O", 0.5419, 0.024, 0.3139], ["Sn", 0.641, 0.5193, 0.2971], ["O", 0.8077, 0.5969, 0.9201], ["Ga", 0.968, 0.14, 0.2591], ["O", 0.5729, 0.4459, 0.4333], ["O", 0.7886, 0.2743, 0.505], ["O", 0.6613, 0.3734, 0.6537], ["Ga", 0.2471, 0.9805, 0.087], ["Ga", 0.0678, 0.3804, 0.0195], ["O", 0.3391, 0.5223, 0.4121], ["Ga", 0.5939, 0.0125, 0.5], ["Ga", 0.7293, 0.7661, 0.1861], ["O", 0.4799, 0.365, 0.0743], ["O", 0.8431, 0.8721, 0.2433], ["O", 0.2084, 0.4507, 0.6342], ["O", 0.9152, 0.8863, 0.0027], ["Ga", 0.0659, 0.5172, 0.5977], ["O", 0.0755, 0.794, 0.3411], ["O", 0.5581, 0.1719, 0.4905], ["Ga", 0.6314, 0.9515, 0.7453], ["Ga", 0.394, 0.8287, 0.6181], ["O", 0.7914, 0.0952, 0.3278], ["O", 0.1451, 0.244, 0.0342], ["O", 0.7148, 0.7876, 0.0223], ["O", 0.9371, 0.2787, 0.3208], ["Ga", 0.8534, 0.9443, 0.3896], ["Ga", 0.1964, 0.2557, 0.6494], ["O", 0.3397, 0.0867, 0.4246], ["O", 0.1422, 0.6408, 0.1749], ["O", 0.4553, 0.5369, 0.6277], ["O", 0.1696, 0.3077, 0.8022], ["O", 0.4924, 0.7502, 0.4913], ["Ga", 0.1794, 0.6431, 0.0183], ["O", 0.1331, 0.2116, 0.5041], ["O", 0.3377, 0.1142, 0.1424], ["Ga", 0.2098, 0.4607, 0.8101], ["O", 0.6924, 0.0725, 0.637], ["Ga", 0.6646, 0.225, 0.5964], ["O", 0.1566, 0.12, 0.7292], ["O", 0.0003, 0.4432, 0.1517], ["Ga", 0.8342, 0.3756, 0.6311], ["O", 0.1689, 0.4894, 0.9663], ["O", 0.3024, 0.9292, 0.7185], ["O", 0.1357, 0.1812, 0.27], ["Ga", 0.1294, 0.1548, 0.8899], ["O", 0.6797, 0.6865, 0.319], ["Ga", 0.4684, 0.6003, 0.7818], ["O", 0.0153, 0.6418, 0.533], ["O", 0.9525, 0.0612, 0.1274], ["Ga", 0.3829, 0.4389, 0.2754], ["O", 0.7748, 0.2164, 0.0261], ["O", 0.829, 0.2539, 0.7436], ["Ga", 0.6679, 0.5334, 0.9035], ["O", 0.094, 0.8224, 0.687], ["O", 0.8575, 0.6644, 0.1467], ["O", 0.9451, 0.3938, 0.9187], ["O", 0.3903, 0.2878, 0.3133], ["O", 0.6788, 0.3777, 0.9205], ["O", 0.2094, 0.7466, 0.8947], ["O", 0.5305, 0.5933, 0.9449], ["O", 0.1268, 0.8676, 0.117], ["Ga", 0.147, 0.9735, 0.6827], ["Ga", 0.6625, 0.0906, 0.2336], ["O", 0.9583, 0.0002, 0.6823], ["Ga", 0.3445, 0.4529, 0.5558], ["Ga", 0.4192, 0.4887, 0.998], ["O", 0.9602, 0.134, 0.8954], ["Ga", 0.2457, 0.2443, 0.1702], ["O", 0.1088, 0.4568, 0.3914], ["O", 0.9156, 0.851, 0.5068], ["O", 0.6974, 0.9037, 0.4427], ["Ga", 0.8723, 0.1013, 0.7579], ["O", 0.2143, 0.0221, 0.9364], ["O", 0.7571, 0.0229, 0.8445], ["Sn", 0.0898, 0.7891, 0.5077], ["Ga", 0.8181, 0.2989, 0.8982], ["Ga", 0.041, 0.3234, 0.4338], ["O", 0.6748, 0.0147, 0.0915], ["O", 0.367, 0.874, 0.0441], ["Ga", 0.8644, 0.7315, 0.9901], ["O", 0.5554, 0.8037, 0.1589], ["O", 0.5302, 0.9225, 0.8772]]}, "structure_after_r2scan": {"lattice_angstrom": [[11.497, -0.194, -0.154], [-0.194, 11.735, 0.059], [-0.154, 0.059, 11.409]], "sites_fractional": [["O", 0.8022, 0.4544, 0.3293], ["O", 0.4192, 0.743, 0.7537], ["O", 0.7149, 0.8205, 0.6594], ["O", 0.2474, 0.9612, 0.2613], ["O", 0.0755, 0.5625, 0.7551], ["O", 0.6902, 0.4956, 0.1427], ["O", 0.2676, 0.7502, 0.5185], ["Ga", 0.4427, 0.71, 0.1605], ["O", 0.9825, 0.3781, 0.5797], ["O", 0.8485, 0.5084, 0.7146], ["O", 0.7046, 0.618, 0.5469], ["O", 0.358, 0.4928, 0.8388], ["O", 0.4883, 0.5721, 0.2442], ["O", 0.2389, 0.4097, 0.1905], ["Ga", 0.1238, 0.4987, 0.2552], ["O", 0.8933, 0.7354, 0.7641], ["Ga", 0.7683, 0.6495, 0.6975], ["Ga", 0.6017, 0.8841, 0.0135], ["Sn", 0.8573, 0.0328, 0.9993], ["Ga", 0.884, 0.8615, 0.6598], ["O", 0.6348, 0.5782, 0.7607], ["Ga", 0.3859, 0.0493, 0.2708], ["Ga", 0.072, 0.7203, 0.8017], ["Ga", 0.6578, 0.7646, 0.4901], ["Ga", 0.9403, 0.5299, 0.8514], ["Sn", 0.3503, 0.8602, 0.8685], ["Ga", 0.6027, 0.4925, 0.5865], ["O", 0.6545, 0.2574, 0.22], ["O", 0.0144, 0.6601, 0.9488], ["Ga", 0.8558, 0.5142, 0.1814], ["Ga", 0.3714, 0.6779, 0.4217], ["Ga", 0.9893, 0.881, 0.1693], ["O", 0.9886, 0.0402, 0.3786], ["O", 0.3523, 0.298, 0.5793], ["Ga", 0.4141, 0.23, 0.4519], ["Sn", 0.1627, 0.0701, 0.3991], ["Ga", 0.6121, 0.3575, 0.0994], ["O", 0.5113, 0.9466, 0.6074], ["O", 0.3504, 0.7549, 0.282], ["O", 0.1603, 0.952, 0.5214], ["Ga", 0.7755, 0.2861, 0.3443], ["O", 0.3397, 0.6349, 0.0605], ["Ga", 0.2005, 0.7909, 0.2433], ["O", 0.5391, 0.0303, 0.3024], ["Sn", 0.648, 0.5357, 0.3185], ["O", 0.8135, 0.5781, 0.9381], ["Ga", 0.9594, 0.1393, 0.2535], ["O", 0.57, 0.4372, 0.4342], ["O", 0.7853, 0.272, 0.5059], ["O", 0.6576, 0.3636, 0.6596], ["Ga", 0.2465, 0.9781, 0.079], ["Ga", 0.0721, 0.3835, 0.0275], ["O", 0.3335, 0.5239, 0.404], ["Ga", 0.577, 0.0121, 0.4739], ["Ga", 0.7318, 0.7686, 0.1895], ["O", 0.454, 0.39, 0.0957], ["O", 0.8415, 0.8789, 0.2433], ["O", 0.2086, 0.4566, 0.6308], ["O", 0.9248, 0.8723, 0.0123], ["Ga", 0.0692, 0.5151, 0.574], ["O", 0.0686, 0.8183, 0.3218], ["O", 0.5553, 0.1692, 0.49], ["Ga", 0.6355, 0.9463, 0.7346], ["Ga", 0.3918, 0.8288, 0.6122], ["O", 0.7885, 0.1045, 0.3124], ["O", 0.1456, 0.2483, 0.033], ["O", 0.7161, 0.7749, 0.0168], ["O", 0.9341, 0.2796, 0.3141], ["Ga", 0.8483, 0.9501, 0.3892], ["Ga", 0.2016, 0.2552, 0.6508], ["O", 0.339, 0.0916, 0.4213], ["O", 0.1484, 0.639, 0.1895], ["O", 0.456, 0.5354, 0.6256], ["O", 0.1694, 0.3091, 0.7998], ["O", 0.495, 0.7494, 0.4988], ["Ga", 0.1732, 0.6533, 0.0249], ["O", 0.1322, 0.2126, 0.5059], ["O", 0.3367, 0.1224, 0.135], ["Ga", 0.2012, 0.4647, 0.8059], ["O", 0.7038, 0.0758, 0.6496], ["Ga", 0.6635, 0.2185, 0.5996], ["O", 0.1706, 0.1181, 0.7265], ["O", 0.9971, 0.4493, 0.1541], ["Ga", 0.8339, 0.3688, 0.6401], ["O", 0.1724, 0.4956, 0.9689], ["O", 0.3009, 0.9219, 0.7144], ["O", 0.133, 0.185, 0.2711], ["Ga", 0.1322, 0.1564, 0.8872], ["O", 0.6876, 0.6998, 0.3339], ["Ga", 0.4708, 0.5997, 0.7798], ["O", 0.0155, 0.6427, 0.518], ["O", 0.9801, 0.0423, 0.1346], ["Ga", 0.3877, 0.4427, 0.2629], ["O", 0.8163, 0.1944, 0.0405], ["O", 0.8256, 0.2511, 0.7576], ["Ga", 0.6664, 0.5257, 0.9168], ["O", 0.0801, 0.8244, 0.6823], ["O", 0.8632, 0.6689, 0.1581], ["O", 0.9484, 0.3873, 0.9207], ["O", 0.3871, 0.2929, 0.3091], ["O", 0.6751, 0.3671, 0.9479], ["O", 0.2123, 0.7442, 0.8883], ["O", 0.5294, 0.5883, 0.9488], ["O", 0.1386, 0.8466, 0.1025], ["Ga", 0.1452, 0.9738, 0.6824], ["Ga", 0.6624, 0.093, 0.211], ["O", 0.9543, 0.0031, 0.6706], ["Ga", 0.3411, 0.4541, 0.5493], ["Ga", 0.3978, 0.5044, 0.9978], ["O", 0.9708, 0.1161, 0.8837], ["Ga", 0.2451, 0.246, 0.1714], ["O", 0.1018, 0.4545, 0.4046], ["O", 0.9086, 0.8435, 0.5005], ["O", 0.6942, 0.9155, 0.4397], ["Ga", 0.8617, 0.0958, 0.7497], ["O", 0.2103, 0.0248, 0.9318], ["O", 0.7691, 0.995, 0.8446], ["Sn", 0.0825, 0.7939, 0.4967], ["Ga", 0.8164, 0.2901, 0.9169], ["Ga", 0.0321, 0.3156, 0.4386], ["O", 0.6842, 0.0099, 0.0791], ["O", 0.3748, 0.8842, 0.0396], ["Ga", 0.8664, 0.723, 0.9936], ["O", 0.5659, 0.8094, 0.1576], ["O", 0.536, 0.9149, 0.8662]]}, "run_times": ["r²SCAN and HSE06 on the channel's crystal in our DFT code (4 atoms): 11 s on 16 vCPUs (Intel Xeon).", "melt, quench and vibrations of the glass with PET-MAD, 6 runs (125 atoms): 1,411 to 2,891 s each on 4 vCPUs (AMD EPYC, Intel Xeon).", "r²SCAN relaxation of the glass in our DFT code, 6 runs (125 atoms): 175 to 700 s each on 16 vCPUs (Intel Xeon).", "levels of the glass in our DFT code, once with HSE06 and twice with dielectric-dependent PBE0, 6 runs (125 atoms): 685 to 1,066 s each on 16 vCPUs (Intel Xeon).", "melt and quench of the insulator on the channel with PET-MAD, 10 runs (307 atoms): 1,466 to 2,590 s each on 16 vCPUs (AMD EPYC).", "r²SCAN relaxation of the stack in our DFT code, 10 runs (397 atoms): 302 to 937 s each on 16 vCPUs (AMD EPYC, Intel Xeon)."]}